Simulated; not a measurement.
{"formula": "(H3O)Cl·H2O", "space_group": "P2_1/c", "property": "band gap under pressure", "method": {"name": "r²SCAN+rVV10, from cells of slightly less and more volume with the shape and atoms relaxed, at 0 K", "program": "dft", "known_error": "In our tests of r²SCAN on nine mostly stiff crystals without moments, the gap's dE/d ln V was on average 1.0 eV from the measured one and its dE/dP 7 meV per GPa, though a soft crystal's error per GPa can be many times that."}, "notes": ["Its molecules, chains or layers are only weakly bound to one another, so the modulus, and any slope per GPa, is rough.", "The remaining notes are on the crystal's structure and ground state.", "In a crystal of molecules, the gap in r²SCAN+rVV10 was typically 35 to 45% narrower than by G₀W₀ in our tests."], "structure": {"cell": {"a": 3.848, "b": 11.877, "c": 6.743, "beta": 100.82}, "sites": [["O", "4e", 0.079, 0.1243, 0.0238], ["O", "4e", 0.1734, 0.5552, 0.1971], ["H", "4e", 0.0483, 0.5955, 0.3522], ["H", "4e", 0.1028, 0.6468, 0.5961], ["H", "4e", 0.23, 0.1915, 0.0675], ["H", "4e", 0.2577, 0.6017, 0.0959], ["H", "4e", 0.2775, 0.0198, 0.6942], ["Cl", "4e", 0.4584, 0.6744, 0.8473]], "relaxed_in": "r²SCAN+rVV10", "starting_structure": "a measured one from the Crystallography Open Database"}, "values": {"gap_slope_with_pressure_meV_per_GPa": 130, "gap_slope_with_log_volume_eV": -2.51, "least_direct_gap_slope_with_log_volume_eV": -2.51, "hydrostatic_bulk_modulus_GPa": 19.3}, "ground_state": {"method": "r²SCAN+rVV10", "program": "dft", "energy_above_hull_meV_per_atom": 2, "band_gap_eV": 5.81, "magnetic_order": "none"}, "notes_on_the_results": {"notes": ["With 2% less and more volume (steps of 0.02 in ln V), and the shape and atoms relaxed, the pressure changes by +0.41 and −0.36 GPa, which is a bulk modulus of 19.3 GPa. Each 1% of volume changes a by 0.65%, b by 0.29% and c by 0.08%, and the angles too.", "The r²SCAN+rVV10 gap changes by +50 meV when squeezed and by −51 meV when stretched, so dE/d ln V is −2.51 eV and dE/dP is 129.8 meV per GPa.", "The gap stays direct, so the least direct gap has nearly the same slope."]}, "run_times": {"this_property": ["r²SCAN+rVV10 relaxation in a fixed cell, 9 runs (32 atoms, 140 k-points): from 7 s (1 step) to 40 s (4 steps) on 16 vCPUs, summing to 3.2 min.", "r²SCAN+rVV10 single point with band energies, 3 runs (32 atoms, 30 k-points, bands at 28 k-points): 6 to 8 s each on 16 vCPUs (Intel Xeon), summing to 21 s.", "Together these used 57 vCPU-minutes."]}}